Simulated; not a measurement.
{"formula": "WFe4Ge", "space_group": "Imma", "property": "Bader charges", "method": {"name": "r²SCAN, with Bader's analysis of the density", "program": "our DFT code", "known_error": "In our tests on over 100 crystals, our DFT code's and VASP's mean charges of an element differed by 0.01 e in the median, and by about 0.3 e at most, in perchlorates, where our DFT code's match a calculation with all the electrons."}, "notes": ["Sites are numbered by element in the order of the structure's list, and are given only where an element's atoms differ by 0.05 e or more.", "A Bader charge is not an oxidation state: in a salt it's usually smaller, and in an alloy it also counts how the atoms share the space.", "Our own script averages the atoms' charges, and gives any maximum of the density on a bond between two like atoms of a non-metal or metalloid to those atoms.", "Electrons between the atoms, as in an electride, count as an atom's unless the density has a maximum there.", "The values leave out spin–orbit coupling.", "The remaining notes are on the crystal's structure and ground state.", "r²SCAN puts the magnetic metals Cr, Fe and Co too low in energy beside many of their compounds, so one that has been made can seem unstable, most of all where that element is among its competing phases.", "r²SCAN can give a metal moments that are too large, or that the real one lacks, and can choose the wrong order."], "caution": "The crystal's structure or ground state is in some doubt; see the notes after the results.", "values": {"mean_charges_e": {"W": 0.22, "Fe": 0.05, "Ge": -0.42}, "charges_of_unlike_sites_e": {"Fe1": 0.01, "Fe2": 0.09}, "mean_basin_volumes_Å3": {"W": 15.5, "Fe": 11.4, "Ge": 15.0}}, "structure": {"cell": {"a": 4.184, "b": 8.535, "c": 8.524}, "sites": [["W", "4e", 0, 0.25, 0.1203], ["Fe", "8h", 0, 0.0752, 0.3721], ["Fe", "8h", 0, 0.0838, 0.873], ["Ge", "4e", 0, 0.25, 0.6085]], "relaxed_in": "r²SCAN", "starting_structure": "a calculated one from the Alexandria database"}, "ground_state": {"method": "r²SCAN", "program": "our DFT code", "energy_above_hull_meV_per_atom": 103, "magnetic_order": "antiferromagnetic"}, "notes_on_the_results": {"notes": ["The remaining notes are on the crystal's structure and ground state.", "Against the structure on which the magnetic orders were first compared, the lowest one's relaxation strains the crystal by up to 1.7% and shifts atoms by up to 0.10 Å."]}, "run_times": {"this_property": ["Our DFT code, r²SCAN single point with Bader charges (24 atoms, 300 k-points, spin-polarised): 1.9 min on 16 vCPUs (Intel Xeon)."]}}